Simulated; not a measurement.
{"formula": "Ba2PdGe3", "space_group": "Fmmm", "property": "relaxed structure and formation energy", "method": {"name": "r²SCAN", "program": "dft", "known_error": "On alloys and other crystals with few anions or none in our tests, it missed measured formation enthalpies by 0.05 eV per atom and volumes by 1.5% on average. Its competing phases and elements may have used any of our builds. Put on one zero, their energies agreed within 0.13 meV per atom in nine of ten, but about one magnetic run in fifty ended in another state."}, "notes": ["A learned potential took the relaxation's first steps, and DFT finished it. No distortion of lower symmetry was looked for, except any that an order of spins or orbitals brings, so the crystal may be unstable against one.", "The hull is built from a list of measured and predicted phases of these elements, in the same method. Most of those were relaxed by a learned potential and then loosely by DFT, which in a few left the potential's cell as it was.", "In our tests the cohesive energies of 22 transition metals missed by 0.4 eV per atom on average, and a compound carries its elements' errors in proportion.", "The states at the Fermi level are averaged over about 0.1 eV.", "A label such as Ba1 counts that element's sites, in the structure's order.", "The formation energy is relative to bcc Ba, fcc Pd (ferromagnetic in r²SCAN, unlike the real metal; the moments lower that metal by about 10 meV per Pd atom) and diamond Ge.", "Our list of phases has no other structure of this formula, so none was compared."], "structure": {"cell": {"a": 8.744, "b": 9.852, "c": 15.15}, "sites": [["Ba", "8f", 0.25, 0.25, 0.25], ["Ba", "8h", 0, 0.2457, 0], ["Pd", "8i", 0, 0, 0.1672], ["Ge", "8i", 0, 0, 0.3333], ["Ge", "16n", 0.2505, 0, 0.0835]], "relaxed_in": "r²SCAN", "before_relaxation": {"source": "a calculated one from the Alexandria database", "space_group": "Fmmm", "cell": {"a": 8.808, "b": 9.933, "c": 15.269}, "sites": [["Ba", "8f", 0.25, 0.25, 0.25], ["Ba", "8h", 0, 0.2482, 0], ["Pd", "8i", 0, 0, 0.1671], ["Ge", "8i", 0, 0, 0.3326], ["Ge", "16n", 0.2488, 0, 0.0835]]}}, "values": {"formation_energy_eV_per_atom": -0.736, "energy_above_hull_meV_per_atom": 0, "cohesive_energy_eV_per_atom": 4.04, "band_gap_eV": 0.0, "states_at_fermi_level_per_eV_per_atom": 0.54, "unenhanced_sommerfeld_coefficient_mJ_per_K2_per_mol_of_atoms": 1.26, "density_g_per_cm3": 6.1, "volume_Å3_per_atom": 27.19, "magnetic_order": "none", "dimensions_of_bonding": 3, "is_polar": false, "nearest_neighbours_Å": {"Ge–Ge": 2.52, "Pd–Ge": 2.52, "Ba–Ge": 3.5, "Ba–Pd": 3.5}, "neighbours": {"Ba1": "4 Pd at 3.52 Å, 8 Ge at 3.53 Å and 6 Ba at 4.37 Å", "Ba2": "10 Ge (4 at 3.50, 4 at 3.55 and 2 at 3.56 Å) and 2 Pd at 3.50 Å", "Pd": "3 Ge (1 at 2.52 and 2 at 2.53 Å) and 6 Ba (2 at 3.50 and 4 at 3.52 Å)", "Ge1": "1 Pd at 2.52 Å, 2 Ge at 2.52 Å and 6 Ba (4 at 3.53 and 2 at 3.56 Å)", "Ge2": "2 Ge at 2.52 and 2.53 Å, 1 Pd at 2.53 Å and 6 Ba (2 at 3.50, 2 at 3.53 and 2 at 3.55 Å)"}, "lowest_mixture_of_other_formulas": [{"formula": "BaGe2", "space_group": "Pnma", "share_of_atoms": 0.5, "formation_energy_eV_per_atom": -0.631, "structure_is_from": "the Materials Project"}, {"formula": "BaPdGe", "space_group": "P2_13", "share_of_atoms": 0.5, "formation_energy_eV_per_atom": -0.822, "structure_is_by_analogy": true}], "energy_above_that_mixture_meV_per_atom": -10}, "notes_on_the_results": {"notes": ["The relaxed crystal is itself among the listed phases, one from Alexandria.", "No moments survive from a start with parallel spins."]}, "run_times": {"relaxation_and_ground_state": ["The learned potential PET-MAD, first guess at the structure, which DFT may not use (12 atoms): 12 s on 4 vCPUs (AMD EPYC).", "r²SCAN single point, 4 runs (12 atoms): from 17 s (32 k-points, spin-polarised) to 44 s (96 k-points, light settings) on 4 vCPUs, summing to 1.8 min.", "r²SCAN relaxation (12 atoms, 128 k-points, 5 steps): 38 s on 4 vCPUs (Intel Xeon 6975P-C).", "r²SCAN single point with band energies (12 atoms, 147 k-points, bands at 137 k-points): 36 s on 4 vCPUs (AMD EPYC 9R45).", "Together these used 13 vCPU-minutes."]}}